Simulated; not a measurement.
{"formula": "CaY2Pt3", "space_group": "P4/mmm", "property": "optical response and colour of a metal", "method": {"name": "r²SCAN", "program": "dft", "known_error": "In our tests on 21 metals, its reflectance near 633 nm missed the measured one by 4 percentage points in the median, but by 19 to 28 in copper, TiN and AuAl₂, and in an earlier test by 38 in VN."}, "notes": ["The spectrum is that of independent particles, without local fields or spin–orbit coupling. The free electrons' damping isn't calculated, but taken as 0.1 eV. The transitions between bands are smeared by 0.1 eV, and their lifetimes, which would smooth peaks and dips, are left out.", "A reflectance is a flat surface's at normal incidence, and the colour is that of its mirror reflection in daylight. They and ε are means over polarisations. The film is free-standing and has that mean ε, and the sunlight is AM1.5G. The sphere is far smaller than the wavelength, and a value for a range is a mean over photon energy.", "The lowest plasmon is taken as the first energy at which ε₁ rises through zero with an ε₂ under 2, or under 5 if that zero is sharp. The strongest peak of energy loss can lie far higher. Over 8 eV ε₁ often grazes zero, so the plasmon can be many eV wide, and another zero could have counted. Its energy hasn't been tested against measurement."], "values": {"unscreened_plasma_energy_of_free_electrons_eV": 6.26, "polarisation_of_plasmon_and_onset": "none, as they are those of the mean ε", "lowest_plasmon_eV": 10.87, "interband_onset_eV": null, "reflectance_percent": {"450 nm": 41, "550 nm": 57, "633 nm": 63, "650 nm": 63}, "permittivity_at_633_nm": {"ε1": -8.6, "ε2": 13}, "interband_ε2": {"0.5 eV": 31, "0.75 eV": 9.7, "1 eV": 5.6, "1.25 eV": 11, "1.5 eV": 16, "2 eV": 12, "3 eV": 5.9, "5 eV": 8.9}, "plasmonic_quality_−ε1/ε2_at_633_nm": 0.66, "colour_CIELAB": {"L*": 80, "a*": 2, "b*": 16, "C*": 16}, "sunlight_absorbed_by_an_opaque_piece_percent": 37, "daylight_through_a_10_nm_film_percent": 41, "width_of_hyperbolic_range_eV": 0.0, "absorption_of_a_small_sphere_in_water_um2_per_um3": {"400 to 700 nm": 30, "700 to 1350 nm": 7.1}, "mean_interband_ε2_from_800_to_2500_nm": 12}, "structure": {"cell": {"a": 3.477, "c": 10.513}, "sites": [["Ca", "1a", 0, 0, 0], ["Y", "2g", 0, 0, 0.3325], ["Pt", "1d", 0.5, 0.5, 0.5], ["Pt", "2h", 0.5, 0.5, 0.1813]], "relaxed_in": "r²SCAN", "starting_structure": "a calculated one from the Alexandria database"}, "ground_state": {"method": "r²SCAN", "program": "dft", "energy_above_hull_meV_per_atom": 39, "magnetic_order": "none"}, "notes_on_the_results": {"notes": ["The free electrons' plasma energy is 6.26 eV (6.3 across c and 6.2 along c). The mean ε₁ first rises through zero at 2.98 eV, but with an ε₂ of 6.1 that is too damped to count as a plasmon. The lowest zero that is sharp, or has little loss, is the plasmon at 10.87 eV.", "Up to 8 eV, the mean ε₂ of the transitions between bands has local peaks of 17 at 1.6 eV and 11 at 5.4 eV. It is already over 1 at 0.3 eV, the lowest energy that is looked at, so no onset is given. A clear window, in which it stays under 1 just above the plasmon, is looked for only where the plasmon lies under 5 eV.", "At 633 nm, depending on the polarisation, it reflects 64% across c and 62% along c, a contrast of 2 points.", "Between 0.5 and 5 eV, a small sphere of it in water absorbs with its most prominent peak at 2.76 eV, where its cross-section for each volume is 41 μm² per μm³ and ε is −1.6 + 6.4i for the polarisation that absorbs most. The sphere's plasmon needs ε₁ near −3.5 and a small ε₂.", "From 2.94 eV to 3.01 eV, ε₁ is negative for one polarisation and positive for another. But to count as hyperbolic it has to be larger in size than ε₂ in both, and no such range is 0.05 eV wide. Within that stretch it comes nearest at 2.97 eV, where ε is −0.23 + 6.1i across c and 0.23 + 6.2i along c."]}, "run_times": {"this_property": ["r²SCAN single point with independent-particle optics (6 atoms, 486 k-points, 113 bands, k·p interpolation between the k-points): 60 s on 4 vCPUs (AMD EPYC)."]}}